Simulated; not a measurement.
{"formula": "PdGeTeO6", "space_group": "P-31c", "property": "electronic permittivity and Born charges", "method": {"name": "HSE06 perturbation theory, with the ions held, on the structure from r²SCAN, in its magnetic order", "program": "dft", "known_error": "In our tests of HSE06 on 15 magnetic insulators, beside four in which it gave no value or didn't finish, the electronic permittivity was typically 6% from the measured one, and no crystal's mean error was much over 10%, except in two compounds of Eu, whose values were 20 and 51% too high, but no tested crystal had a moment on a 4d or 5d metal."}, "notes": ["The indices and the reflectance, at normal incidence, hold well below the gap and above the vibrations, and the polarisability is by Clausius and Mossotti's relation. A single permittivity is a mean over directions, and the single index and the reflectance follow from the mean electronic permittivity. The principal indices are listed lowest first, and the birefringence is their spread.", "Tensors have x along a and y in the plane of a and b, and a Born tensor is that of the atom at its site's listed position, with a row for each direction of the field.", "The structure's stability wasn't tested in HSE06.", "The values leave out spin–orbit coupling.", "The remaining notes are on the crystal's structure and ground state.", "r²SCAN can choose the wrong magnetic order, or give one to a crystal that really has none."], "caution": "The crystal's structure or ground state is in some doubt; see the notes after the results.", "values": {"electronic_permittivity": 4.47, "refractive_index": 2.11, "principal_refractive_indices": [2.073, 2.133, 2.133], "birefringence": 0.06, "reflectance_below_the_gap": 0.128, "electronic_polarisability_Å3_per_formula_unit": 13.2, "electronic_permittivity_tensor": [[4.55, 0, 0], [0, 4.55, 0], [0, 0, 4.3]], "born_charges_e": [{"site": "Pd", "mean": 2.64, "tensor": [[2.5, -0.13, 0], [0.13, 2.5, 0], [0, 0, 2.92]]}, {"site": "Ge", "mean": 4.04, "tensor": [[4.52, 0, 0], [0, 4.52, 0], [0, 0, 3.06]]}, {"site": "Te", "mean": 5.17, "tensor": [[5.56, 0, 0], [0, 5.56, 0], [0, 0, 4.39]]}, {"site": "O", "mean": -1.97, "tensor": [[-2.22, -0.18, 0.33], [-0.09, -1.97, -0.61], [0.41, -0.56, -1.73]]}]}, "structure": {"cell": {"a": 5.045, "c": 9.335}, "sites": [["Pd", "2b", 0, 0, 0], ["Ge", "2c", "1/3", "2/3", 0.25], ["Te", "2d", "2/3", "1/3", 0.25], ["O", "12i", 0.0051, 0.3689, 0.1381]], "relaxed_in": "r²SCAN", "starting_structure": "a calculated one from the Alexandria database"}, "ground_state": {"method": "r²SCAN", "program": "dft", "energy_above_hull_meV_per_atom": 30, "magnetic_order": "antiferromagnetic"}, "notes_on_the_results": {"notes": ["The remaining notes are on the crystal's structure and ground state.", "Without a U, the gap in r²SCAN of a compound with moments on an open d shell can be several times too narrow."]}, "run_times": {"this_property": ["HSE06 single point (18 atoms, 32 k-points, spin-polarised): 50 s on 16 vCPUs (Intel Xeon).", "HSE06 DFPT permittivity and Born charges with their ground state (18 atoms, 32 k-points, further k-points of its own for the field's response, spin-polarised): 3.5 min on 32 vCPUs (Intel Xeon).", "Together these used 2.1 vCPU-hours."]}}